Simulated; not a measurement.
{"step": "SiHCl2* → SiHCl* + Cl*", "face": "ScSi(010)", "about": "Part of a network of reactions for the thermal atomic layer deposition of ScSi on itself. The slab was cut from the crystal at rev-vdW-DF2's lattice (a = 3.975, b = 9.870, c = 3.658 Å), and is 7.6 Å thick, with its lowest 50% of atoms held and Sc and Si outermost. In rev-vdW-DF2 it had the lowest surface energy of 26 endings of 9 low-index faces that aren't polar, each in its smallest cell, at chemical potentials midway between those of the film's equilibria with its two neighbouring solids. In rev-vdW-DF2's tests of this slab with Cl, CO and an adatom, a finer k-mesh than the energies' moved an energy of adsorption by up to 0.01 eV (0.6%), a wider cell (where the site was the same) by 0.007 eV (0.3%), and more held layers by 0.02 eV (1.1%), where the percentages are of those energies' mean size. Its low work function can bring the program's warning of density in the vacuum, but 7.5 Å more vacuum moved the energies of HN(CH₃)₂, CH₃ and Br by at most 0.001 eV (0.1% of their binding).", "method": "Plane-wave PAW DFT in our DFT code. rev-vdW-DF2 made the structures and vibrations, from starts that learned potentials proposed, and r²SCAN+rVV10, optB88-vdW and RPBE are single points on those structures. optB88-vdW is close kin to rev-vdW-DF2, so their agreement shows little, and RPBE has no dispersion, so it binds large fragments too weakly. A star marks what is adsorbed. Each fragment is alone in its cell on a clean face, where a film that grows is crowded and rough. Energies are electronic, with no zero-point energy unless they say so. The slab is Sc32Si32, with its lowest 32 atoms held, in a cell of 1.16 nm² by 25 Å, with a dipole correction. Its k-mesh is 2×2 shifted for structures and 3×3 for energies, which are extrapolated from a Gaussian smearing of 0.2 eV. Each energy had a search for lower electronic states. rev-vdW-DF2's also tested for a magnet, and the other methods have spin only where it found one. Wavenumbers are with the slab held still, so by the reduced mass the stretch of a bond to one of its atoms is too low, by up to about half where that atom is much the lighter. Reactants and products are each at their lowest found, and apart, from runs that aren't among those timed here. Atoms count as bonded within 1.22 times the sum of their covalent radii plus 0.1 Å, and hollows of different stacking aren't told apart.", "search": "The learned potential PET-MAD began 18 scans and 40 guesses with the bonds half made, and refined the lowest, which it also tried at 24 other places. Another learned potential climbed from 32 copies of the lowest tops. DFT tried 3 of the lowest paths, and a lower one may exist. Moves between sites and conformers are taken to be faster than the step. One calculator jumped between all these structures, which is the likely cause of any warning on its trajectory's energy.", "known_errors": ["Against 15 barriers of small molecules on Ru, Rh, Ir and NiAl, derived from measurements (three are those of functionals that match molecular beams, one of them RPBE), the mean absolute error was 0.41 eV (46% of the mean size) in rev-vdW-DF2, 0.50 (55%) in r²SCAN+rVV10, 0.35 (39%) in optB88-vdW and 0.16 (18%) in RPBE. On average rev-vdW-DF2 put the 7 from the gas 0.56 eV (77%) too low, the 5 splittings on the surface 0.29 eV (31%) too low and the 3 recombinations 0.28 eV (22%) too high. In rev-vdW-DF2, 29 differences between them of over 0.2 eV (0.87 on average) were 58% off, and 86% had the right sign. So rev-vdW-DF2 missed our pass mark (0.2 eV and 25%, with differences under 50% off and 85% right in sign). RPBE met it. Trends between faces are barely tested. No measured case had a halogen, a precursor or a large ligand, or was on Mo or a silicide.", "A random 162 steps were searched again on PET-MAD alone, about three times as hard and from another seed. In rev-vdW-DF2 its top was over 0.1 eV lower (about 14% of a typical barrier) in 24, and that much higher in 11. Only 10 of the lower ones were converged saddles that lead to the products, and those were at most 0.5 eV lower.", "As a test of the program alone, VASP made r²SCAN+rVV10 single points on the same structures for 1099 steps of smaller fragments without spin. Its barriers differed from our DFT code's by a mean 0.004 eV (0.6% of their mean size), and by at most 0.03."], "outcome": "In DFT a rough band between a minimum of the reactants and one of the products showed no saddle above both, so the top is the highest minimum on it.", "rates": {"about": "By transition-state theory, at kT/h over the highest in free energy of the top and the two sides, with no tunnelling, diffusion or count of equivalent paths. Where two fragments meet, a constant is per site, and is to be multiplied by both coverages. The adsorbate's atoms vibrate harmonically on a rigid slab, with imaginary modes and those under 50 cm⁻¹ raised to that, which understates the entropy of what is loosely bound.", "°C": [200, 300, 400], "backward": {"rev-vdW-DF2_zero_point_change_to_the_top_eV": 0.04, "rev-vdW-DF2_prefactor_over_the_top_at_300_°C_per_s": "8.0e+12", "log10_rate_constant_per_s": {"rev-vdW-DF2": [6.0, 7.3, 8.2], "r²SCAN+rVV10": [4.7, 6.2, 7.2], "optB88-vdW": [6.4, 7.6, 8.5], "RPBE": [3.1, 4.9, 6.1], "range": [3.3, 2.7, 2.4], "range_without_RPBE": [1.7, 1.4, 1.3]}}}, "in_rev-vdW-DF2": {"apart": {"Cl*": "Cl to 2 Sc", "SiHCl*": "Si to 4 Sc and 1 Si; H to 2 Sc"}, "along_the_path": {"before": {"eV_against_the_top_on_the_structures_mesh": 0.0, "parting_Si2–Cl4_Å": 2.29, "bonded": "Cl to 1 Sc (×2); Si to 1 Sc"}, "top": {"eV_against_the_top_on_the_structures_mesh": 0.0, "parting_Si2–Cl4_Å": 2.29, "bonded": "Cl to 1 Sc (×2); Si to 1 Sc"}, "after": {"eV_against_the_top_on_the_structures_mesh": -1.04, "parting_Si2–Cl4_Å": 3.18, "bonded": "Cl to 2 Sc (×2); Si to 3 Sc and 1 Si"}}, "at_the_top": {"bonds_to_the_slab_Å": {"Cl1–Sc(s)": [2.65], "Si2–Sc(s)": [2.76], "Cl4–Sc(s)": [2.66]}, "own_bonds_Å": {"Cl1–Si2": 2.27, "Si2–H3": 1.52, "Si2–Cl4": 2.29}, "bader_charge_e": -0.92, "bader_charges_e": {"Cl1": -0.76, "Si2": 1.24, "H3": -0.64, "Cl4": -0.76}, "work_function_eV": {"clean": 2.93, "with_it": 3.59}, "d_band_centre_of_the_bonded_atoms_when_clean_eV": 1.38, "largest_move_of_a_slab_atom_Å": 0.14, "wavenumbers_cm-1": "37 59 67 141 154 157 187 297 320 696 717 2002", "structure_Å": "Cl1 0.00 0.00 2.65; Si2 1.18 1.92 2.39; H3 1.41 2.05 3.89; Cl4 -0.54 3.42 2.54; Sc(s) 0.16 -0.81 0.13; Sc(s) 2.63 1.86 0.04; Sc(s) -0.27 4.47 0.11"}}, "notes": ["SiHCl2* has no energy, as it relaxed to SiH* + 2 Cl*.", "Past the top further bonds part, to give SiH* + 2 Cl*, so the path doesn't end at the equation's products, and any backward rate follows only from detailed balance."], "doubts": ["Some of these results are doubtful; see the notes after them."], "notes_on_the_results": {"doubts": ["SiHCl* has a pose 0.74 eV lower in rev-vdW-DF2 that counts as broken, though its Si–Cl distance is only 2.94 Å, so its energy depends on where a bond is taken to end."]}, "run_times": ["a search for a fragment's poses with the learned potential PET-MAD (68 atoms): 449 s on 16 vCPUs (Intel Xeon).", "a search for a step's saddles with the learned potential PET-MAD (68 atoms): 1,077 s on 16 vCPUs (AMD EPYC).", "rev-vdW-DF2 search for a saddle and its ends in our DFT code, with the learned potential PET-MAD choosing the steps, 2 runs (68 atoms): 674 to 863 s each on 16 vCPUs (AMD EPYC).", "rev-vdW-DF2 relaxation of a slab in our DFT code (64 atoms): 66 s on 16 vCPUs (Intel Xeon).", "rev-vdW-DF2 single point on a slab in our DFT code, with a search for lower electronic states, 3 runs (64 to 68 atoms): 26 to 242 s each on 16 vCPUs (AMD EPYC, Intel Xeon).", "r²SCAN+rVV10 single point on a slab in our DFT code, with a search for lower electronic states, 2 runs (64 to 68 atoms): 99 to 128 s each on 16 vCPUs (AMD EPYC).", "optB88-vdW single point on a slab in our DFT code, with a search for lower electronic states, 2 runs (64 to 68 atoms): 34 to 72 s each on 16 vCPUs (AMD EPYC, Intel Xeon).", "RPBE single point on a slab in our DFT code, with a search for lower electronic states, 2 runs (64 to 68 atoms): 25 to 48 s each on 16 vCPUs (AMD EPYC, Intel Xeon).", "searches for saddles and their ends with a learned potential, and not DFT (68 atoms): 24 s on one shared H100.", "rev-vdW-DF2 force constants of an adsorbate by finite differences in our DFT code (68 atoms): 554 s on 16 vCPUs (Intel Xeon)."]}